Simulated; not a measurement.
{"series": "Na on Pb's site in different crystals", "what_changes": "the host, in order of its band gap", "about": "These values are gathered from the members' own records, and the series may have further members that aren't given here. A pair of members is compared in the methods that have both. The methods disagree on it if two put it in opposite orders, each by more than any stated margin, and it's otherwise too close to tell if one is within that margin. Signs are counted likewise. A percentage is null where the mean size is within the margin. Agreement between methods doesn't show that they're right.", "quantities": [{"quantity": "the acceptor level, at which it turns negative, in eV above the valence-band top", "methods_and_checks": ["Each member is one guest atom in a supercell at one k-point, corrected for the cell's size, and usually by a larger cell in r²SCAN, which in narrow gaps has four. With VASP its structures were searched for in PBEsol and relaxed in r²SCAN, with rVV10 where that is named. The hybrids HSE06 and DD-RSH-CAM, in our DFT code, start mainly from those and from each other's, and r²SCAN's levels are set against HSE06's band edges, so the three aren't independent. Spin–orbit coupling is left out. Where an element has several sites, members may be on different ones. A value that isn't settled is left out, and the members' own records have further doubts. On 104 measured levels r²SCAN was 14% of the gap off on average, which passed our mark. It missed on 3d metals on a site and in Ge. On 105 measured levels HSE06 was 13% of the gap off on average, which passed our mark. It missed on 3d metals on a site, on interstitials and in Ge. On 98 measured levels DD-RSH-CAM was 16% of the gap off on average, which passed our mark. It missed on 3d metals on a site, on interstitials, in Ge, on single acceptors, on interstitial hydrogen and on 3d metals. The tests of the method as it's run here weren't blind: the calculation, and our rules for which values count, were refined after results on those cases had been seen, though nothing was fitted to them. In earlier blind tests against measurement, all three passed our mark on hydrogen and missed it on single donors, and r²SCAN passed it on 3d metals and missed it on single acceptors. A level in the gap is never negative, so the tally of signs says nothing here."], "members": [{"member": "PbSe (Fm-3m)", "note": "A hydrogen-like model gives it in each method.", "r²SCAN+rVV10": 0.0, "HSE06": 0.0, "DD-RSH-CAM": 0.0}, {"member": "PbS (Fm-3m)", "note": "A hydrogen-like model gives it in each method.", "r²SCAN+rVV10": 0.0, "HSE06": 0.0, "DD-RSH-CAM": 0.0}, {"member": "PbTiO3 (P4mm)", "note": "It is (+1/−1) in DD-RSH-CAM. A hydrogen-like model gives it in r²SCAN and HSE06.", "r²SCAN": 0.01, "HSE06": 0.0, "DD-RSH-CAM": 0.06}, {"member": "PbZrO3 (Pbam)", "note": "None is counted, though there may be one, in r²SCAN. It isn't settled in HSE06 and DD-RSH-CAM. The host is probably unstable at 0 K."}], "agreement": {"margin": 0.05, "all methods": {"on_each_member's_sign": {"agree": 0, "disagree": 0, "too_close_to_tell": 3}, "on_each_pair's_order": {"agree": 0, "disagree": 0, "too_close_to_tell": 3}}, "DD-RSH-CAM against HSE06": {"on_each_member's_sign": {"agree": 0, "disagree": 0, "too_close_to_tell": 3}, "on_each_pair's_order": {"agree": 0, "disagree": 0, "too_close_to_tell": 3}, "mean_difference": 0.02, "mean_absolute_difference_as_percent_of_the_mean_size": null, "mean_absolute_difference_in_changes_between_members_as_percent_of_their_mean_size": null}, "r²SCAN+rVV10 against HSE06": {"on_each_member's_sign": {"agree": 0, "disagree": 0, "too_close_to_tell": 2}, "on_each_pair's_order": {"agree": 0, "disagree": 0, "too_close_to_tell": 1}, "mean_difference": 0.0, "mean_absolute_difference_as_percent_of_the_mean_size": null, "mean_absolute_difference_in_changes_between_members_as_percent_of_their_mean_size": null}}}, {"quantity": "formation energy from the elements at 0 K, with the Fermi level in mid-gap, in eV", "methods_and_checks": ["The guest comes from its element at 0 K, and any atom that it replaces returns to its own, so no compound limits their chemical potentials. The Fermi level is in the middle of HSE06's gap, and each method has its own lowest charge there. The elements have r²SCAN's structures and magnetic orders in each method, but for weak moments and moves worth under 0.05 eV, and any change that r²SCAN found in a larger supercell is added in each. Unless it's noted otherwise, the r²SCAN and rev-vdW-DF2 values are VASP's, shifted by our DFT code's difference from it on single points in r²SCAN. The HSE06 value comes from the same code and supercells as its levels, with no dispersion forces. The rev-vdW-DF2 value comes from single points in VASP on r²SCAN's structures and spins, at each charge within 0.5 eV of the lowest in r²SCAN. HSE06's and rev-vdW-DF2's formation energies haven't been checked against measurements."], "members": [{"member": "PbSe (Fm-3m)", "r²SCAN+rVV10": -1.13, "HSE06": -1.12, "rev-vdW-DF2": -1.0}, {"member": "PbS (Fm-3m)", "r²SCAN+rVV10": -1.28, "HSE06": -1.29, "rev-vdW-DF2": -1.19}, {"member": "PbTiO3 (P4mm)", "r²SCAN": -1.16, "HSE06": -1.31, "rev-vdW-DF2": -1.1}, {"member": "PbZrO3 (Pbam)", "note": "The host is probably unstable at 0 K.", "r²SCAN": -1.2, "HSE06": -1.37, "rev-vdW-DF2": -1.11}], "agreement": {"margin": 0.1, "all methods": {"on_each_member's_sign": {"agree": 4, "disagree": 0}, "on_each_pair's_order": {"agree": 2, "disagree": 0, "too_close_to_tell": 4}}, "rev-vdW-DF2 against HSE06": {"on_each_member's_sign": {"agree": 4, "disagree": 0}, "on_each_pair's_order": {"agree": 2, "disagree": 0, "too_close_to_tell": 4}, "mean_difference": 0.173, "mean_absolute_difference_as_percent_of_the_mean_size": 13.6, "mean_absolute_difference_in_changes_between_members_as_percent_of_their_mean_size": 74.0}, "r²SCAN+rVV10 against HSE06": {"on_each_member's_sign": {"agree": 2, "disagree": 0}, "on_each_pair's_order": {"agree": 1, "disagree": 0}, "mean_difference": 0.0, "mean_absolute_difference_as_percent_of_the_mean_size": 0.8, "mean_absolute_difference_in_changes_between_members_as_percent_of_their_mean_size": 11.8}, "r²SCAN against HSE06": {"on_each_member's_sign": {"agree": 2, "disagree": 0}, "on_each_pair's_order": {"agree": 0, "disagree": 0, "too_close_to_tell": 1}, "mean_difference": 0.16, "mean_absolute_difference_as_percent_of_the_mean_size": 11.9, "mean_absolute_difference_in_changes_between_members_as_percent_of_their_mean_size": null}}}]}